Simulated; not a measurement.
{"formula": "RbKAsH", "space_group": "Cm", "property": "relaxed structure and formation energy", "method": {"name": "r²SCAN+rVV10", "program": "dft"}, "notes": ["The hull is built from a list of measured and predicted phases of these elements, in the same method. Most of those were relaxed by a learned potential and then loosely by DFT, which in a few left the potential's cell as it was.", "The formation energy leaves out zero-point energy, which matters with so much hydrogen.", "The formation energy is relative to bcc Rb, bcc K, grey As and H₂ molecules.", "Our list of phases has no other structure of this formula, so none was compared.", "The gap in r²SCAN+rVV10 is typically 20 to 30% too narrow, by our tests."], "values": {"formation_energy_eV_per_atom": -0.446, "energy_above_hull_meV_per_atom": 27, "cohesive_energy_eV_per_atom": 2.23, "band_gap_eV": 1.34, "gap_is_direct": false, "least_direct_gap_eV": 1.51, "density_g_per_cm3": 2.48, "volume_Å3_per_atom": 33.57, "magnetic_order": "none", "dimensions_of_bonding": 3, "is_polar": true, "nearest_neighbours_Å": {"As–H": 1.53, "K–H": 2.59, "Rb–H": 2.78}, "neighbours": {"Rb": "1 H at 2.78 Å and 4 As (1 at 3.42, 2 at 3.57 and 1 at 3.59 Å)", "K": "1 H at 2.59 Å and 3 As (1 at 3.41 and 2 at 3.50 Å) [KHAs₃, with angles of 77, 114 and 116°; 1 more As at 3.76 Å]", "As": "1 H at 1.53 Å, 3 K (1 at 3.41 and 2 at 3.50 Å) and 4 Rb (1 at 3.42, 2 at 3.57 and 1 at 3.59 Å)", "H": "1 As at 1.53 Å, 1 K at 2.59 Å and 1 Rb at 2.78 Å"}, "shortest_distances_of_other_pairs_Å": {"Rb–K": 3.91}, "lowest_mixture_of_other_formulas": [{"formula": "K2AsH", "space_group": "Cmcm", "share_of_atoms": 0.5, "formation_energy_eV_per_atom": -0.481, "structure_is_from": "Alexandria"}, {"formula": "Rb2AsH", "space_group": "Cmcm", "share_of_atoms": 0.5, "formation_energy_eV_per_atom": -0.464, "structure_is_by_analogy": true}], "energy_above_that_mixture_meV_per_atom": 27}, "structure": {"cell": {"a": 9.987, "b": 5.88, "c": 5.321, "beta": 120.73}, "sites": [["Rb", "2a", 0, 0, 0], ["K", "2a", 0.4552, 0, 0.4541], ["As", "2a", 0.7351, 0, 0.2669], ["H", "2a", 0.711, 0, 0.9582]], "relaxed_in": "r²SCAN+rVV10", "before_relaxation": {"source": "a calculated one from the Alexandria database", "space_group": "Cm", "cell": {"a": 10.14, "b": 5.882, "c": 5.534, "beta": 121.54}, "sites": [["Rb", "2a", 0, 0, 0], ["K", "2a", 0.4606, 0, 0.4489], ["As", "2a", 0.7412, 0, 0.2735], ["H", "2a", 0.7091, 0, 0.9655]]}}, "notes_on_the_results": {"notes": ["DFT reaches this structure both by itself and after a learned potential has taken the relaxation's first steps. No distortion of lower symmetry was looked for, except any that an order of spins or orbitals brings, so the crystal may be unstable against one.", "No moments survive from a start with parallel spins.", "The band gap is indirect, from a point near k = (0.67, 0, −0.67) to Γ. The least direct gap lies at Γ. Here k is in the reciprocal axes of the conventional cell."], "on_the_method": {"known_error": "On compounds with a large volume per atom in our tests, it missed measured formation enthalpies by 0.06 eV per atom and volumes by 1.7% on average. Its competing phases and elements may have used any of our builds. Put on one zero, their energies agreed within 0.13 meV per atom in nine of ten, but about one magnetic run in fifty ended in another state."}}, "run_times": {"relaxation_and_ground_state": ["The learned potential PET-MAD, first guess at the structure, which DFT may not use (4 atoms): 9 s on 4 vCPUs (AMD EPYC).", "r²SCAN+rVV10 single point, 3 runs (4 atoms): from 11 s (72 k-points, spin-polarised) to 18 s (300 k-points) on 4 vCPUs (Intel Xeon), summing to 40 s.", "r²SCAN+rVV10 relaxation, 2 runs (4 atoms): 14 s (48 k-points, 3 steps) and 17 s (72 k-points, 6 steps) on 4 vCPUs (Intel Xeon).", "r²SCAN+rVV10 single point with band energies, 3 runs (4 atoms, 72 k-points): from 12 s (bands at 15 k-points) to 24 s (bands at 145 k-points) on 4 vCPUs (Intel Xeon), summing to 53 s.", "Together these used 8.9 vCPU-minutes."]}}